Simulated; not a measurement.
{"material": "In(101) on WSi-ended W₅Si₃(110) (W₅Si₃ structure)", "family": "metal films on silicides and a germanide", "design": {"metal": "In(101)", "substrate": "W5Si3(110):WSi"}, "interface": "In(101) on WSi-ended W₅Si₃(110) (W₅Si₃ structure)", "metal_structure": "body-centred tetragonal", "model": "A clean film on a clean face, at 0 K. It is strained to a common cell with at least six of its atoms to a layer, and never to a smaller one or a multiple of that, even where the two lattices match, so it usually meets the face at many different sites. The work of adhesion is the work to part them, or twice the metal's surface energy if that is less. The contact angle follows from it by the Young–Dupré equation.", "method": "r²SCAN+rVV10 with PAW at 450 eV, in the DFT code. The learned potential PET-MAD searched for the face's reconstruction and the film's placing, and DFT relaxed the lowest that it found, with the ceramic's lower half held and the film's outer layers rigid. There is no dipole correction. Each material's crystal and surface energy, and an insulator's band edges, were calculated once beforehand, and aren't among this design's timed runs.", "check_against_measurements": {"summary": "No measurement of wetting was found for these crystals, so the values are unchecked. On insulating oxides and halides, the same method's changes were 0.73 J/m² off, against 0.84 for predicting none.", "properties": {}}, "known_limit": "The work to part is the strained film's, while the metal's surface energy is the unstrained one. The contact angle, the cap on the work of adhesion and any interface energy therefore mix the two, and may be biased where the strain changes the film's area by over 5%, as it does in this cell. The size of that bias wasn't calculated.", "warnings": ["This face's ending names its highest atoms, or an ionic crystal's highest cation, which needn't make up its whole outer plane."], "caution": "Some of these results are doubtful; see the notes after them.", "work_of_adhesion_J_per_m2": 1.03, "work_to_part_J_per_m2": 2.39, "work_to_part_before_sides_relax_J_per_m2": 2.77, "work_to_part_by_PET_MAD_J_per_m2": 2.05, "given_back_as_sides_relax_J_per_m2": {"film": 0.22, "ceramic": 0.16}, "contact_angle_degrees": 0, "metal_surface_energy_J_per_m2": 0.52, "ceramic_surface_energy_mean_of_both_faces_J_per_m2": 2.75, "first_layer_above_highest_ceramic_atom_angstrom": 2.27, "first_layer_to_nearest_ceramic_atom": {"In–W": {"least_angstrom": 2.76, "mean_angstrom": 3.01, "film_atoms": 15, "film_atoms_near_the_least": 14, "near_means_within_angstrom": 0.35}, "In–Si": {"least_angstrom": 2.99, "mean_angstrom": 3.53, "film_atoms": 15, "film_atoms_near_the_least": 6, "near_means_within_angstrom": 0.35}}, "in_the_top_angstrom_of_a_cell_of_the_bare_face": "1 Si and 2 W", "area_angstrom2": 133.9, "film_principal_strains": [-0.0065, -0.0542], "angle_as_laid_between_film_shortest_in_plane_bond_and_face_shortest_repeat_degrees": 58.8, "k_mesh": [3, 2, 1], "crystals": ["W₅Si₃ is indexed in I4/mcm, with a = 9.601 Å, c = 4.930 Å, as DFT relaxed it. It started from the Materials Project's entry mp-31219, which PET-MAD relaxed first."], "structure_relaxed_by_PET_MAD": {"cell_angstrom": [[3.366, -9.269, 0.0], [14.445, 0.0, 0.0], [0.0, 0.0, 34.604]], "elements": ["W", "W", "W", "W", "W", "W", "W", "W", "Si", "Si", "Si", "Si", "W", "W", "W", "W", "W", "W", "W", "W", "Si", "Si", "Si", "Si", "Si", "Si", "Si", "Si", "W", "W", "W", "W", "W", "W", "W", "W", "W", "W", "W", "W", "W", "W", "W", "W", "Si", "Si", "Si", "Si", "W", "W", "W", "W", "W", "W", "W", "W", "Si", "Si", "Si", "Si", "Si", "Si", "Si", "Si", "W", "W", "W", "W", "W", "W", "W", "W", "Si", "Si", "Si", "Si", "W", "W", "W", "W", "W", "W", "W", "W", "Si", "Si", "Si", "Si", "Si", "Si", "Si", "Si", "W", "W", "W", "W", "W", "W", "W", "W", "W", "W", "W", "W", "W", "W", "W", "W", "Si", "Si", "Si", "Si", "W", "W", "W", "W", "W", "W", "W", "W", "Si", "Si", "Si", "Si", "Si", "Si", "Si", "Si", "In", "In", "In", "In", "In", "In", "In", "In", "In", "In", "In", "In", "In", "In", "In", "In", "In", "In", "In", "In", "In", "In", "In", "In", "In", "In", "In", "In", "In", "In", "In", "In", "In", "In", "In", "In", "In", "In", "In", "In", "In", "In", "In", "In", "In", "In", "In", "In", "In", "In", "In", "In", "In", "In", "In", "In", "In", "In", "In", "In"], "positions_angstrom": [[10.842, -3.844, 17.96], [3.554, -3.955, 17.993], [12.574, -8.636, 17.966], [5.371, -8.541, 18.085], [13.268, -2.959, 17.964], [6.059, -3.047, 18.07], [15.007, -7.757, 17.964], [7.873, -7.63, 17.977], [11.243, -1.162, 17.973], [4.036, -1.161, 18.064], [12.928, -5.798, 18.063], [5.71, -5.794, 18.059], [13.467, -0.352, 16.972], [6.277, -0.365, 17.089], [15.145, -4.988, 17.117], [7.946, -4.953, 17.097], [9.021, -1.968, 16.973], [1.782, -1.953, 17.103], [10.711, -6.606, 17.119], [3.477, -6.63, 17.099], [9.941, -4.289, 15.691], [2.688, -4.271, 15.712], [11.608, -8.873, 15.691], [4.436, -8.883, 15.74], [14.259, -2.715, 15.699], [6.986, -2.706, 15.726], [15.924, -7.3, 15.699], [8.736, -7.315, 15.697], [11.665, -2.31, 15.601], [4.425, -2.317, 15.696], [13.349, -6.945, 15.653], [6.148, -6.937, 15.694], [10.832, -0.008, 15.597], [3.629, -0.0, 15.695], [12.514, -4.643, 15.65], [5.275, -4.648, 15.693], [8.983, -1.983, 14.313], [1.787, -1.97, 14.367], [10.692, -6.608, 14.351], [3.472, -6.61, 14.367], [13.522, -0.335, 14.316], [6.269, -0.349, 14.36], [15.179, -4.978, 14.355], [7.949, -4.976, 14.362], [11.255, -1.163, 13.36], [4.029, -1.163, 13.404], [12.939, -5.798, 13.384], [5.713, -5.797, 13.403], [13.395, -3.01, 13.294], [6.155, -3.011, 13.313], [15.074, -7.635, 13.293], [7.841, -7.645, 13.311], [10.802, -3.953, 13.292], [3.587, -3.945, 13.318], [12.481, -8.578, 13.291], [5.274, -8.578, 13.318], [1.268, -3.474, 12.298], [8.476, -3.482, 12.288], [2.952, -8.103, 12.29], [10.161, -8.11, 12.296], [0.43, -1.159, 12.289], [7.632, -1.159, 12.287], [2.108, -5.79, 12.298], [9.32, -5.796, 12.296], [9.972, -1.624, 11.274], [2.75, -1.624, 11.274], [11.655, -6.258, 11.274], [4.432, -6.258, 11.274], [12.537, -0.693, 11.274], [5.314, -0.693, 11.274], [14.22, -5.327, 11.274], [6.997, -5.327, 11.274], [12.096, -3.476, 11.167], [4.873, -3.476, 11.167], [13.779, -8.11, 11.167], [6.556, -8.11, 11.167], [14.344, -2.659, 10.247], [7.122, -2.659, 10.247], [16.027, -7.293, 10.247], [8.805, -7.293, 10.247], [9.847, -4.292, 10.247], [2.625, -4.292, 10.247], [11.53, -8.927, 10.247], [4.308, -8.927, 10.247], [9.106, -1.939, 8.897], [1.884, -1.939, 8.897], [10.789, -6.573, 8.897], [3.567, -6.573, 8.897], [13.403, -0.378, 8.897], [6.18, -0.378, 8.897], [15.086, -5.013, 8.897], [7.863, -5.013, 8.897], [14.196, -9.26, 8.89], [6.974, -9.26, 8.89], [12.514, -4.626, 8.89], [5.291, -4.626, 8.89], [11.678, -2.325, 8.89], [4.456, -2.325, 8.89], [13.361, -6.96, 8.89], [6.139, -6.96, 8.89], [9.888, -4.277, 7.539], [2.666, -4.277, 7.539], [11.571, -8.911, 7.539], [4.349, -8.911, 7.539], [14.304, -2.674, 7.539], [7.081, -2.674, 7.539], [15.986, -7.308, 7.539], [8.764, -7.308, 7.539], [12.096, -3.475, 6.473], [4.873, -3.475, 6.473], [13.779, -8.11, 6.473], [6.556, -8.11, 6.473], [12.535, -0.694, 6.581], [5.313, -0.694, 6.581], [14.218, -5.328, 6.581], [6.996, -5.328, 6.581], [9.974, -1.622, 6.581], [2.752, -1.622, 6.581], [11.657, -6.257, 6.581], [4.434, -6.257, 6.581], [14.866, -1.159, 5.501], [7.643, -1.159, 5.501], [16.548, -5.793, 5.501], [9.326, -5.793, 5.501], [1.263, -3.476, 5.5], [8.486, -3.476, 5.5], [2.946, -8.11, 5.5], [10.169, -8.11, 5.5], [29.828, -12.54, 20.596], [26.531, -11.391, 19.712], [23.519, -10.711, 20.603], [20.129, -10.215, 20.588], [17.144, -9.529, 19.706], [28.273, -8.312, 20.602], [24.85, -8.294, 19.693], [21.956, -7.79, 20.82], [18.983, -7.078, 20.592], [16.426, -6.089, 19.685], [28.79, -5.261, 21.791], [27.233, -14.788, 19.699], [24.643, -13.808, 20.574], [21.658, -13.142, 20.887], [18.794, -12.602, 19.687], [29.5, -11.92, 23.492], [26.441, -11.422, 22.678], [23.376, -10.848, 23.638], [20.218, -10.128, 23.623], [31.556, -9.506, 22.652], [28.476, -9.056, 23.483], [25.433, -8.504, 23.703], [22.316, -7.66, 23.687], [19.085, -7.12, 23.614], [30.42, -6.713, 23.777], [25.96, -6.286, 21.784], [24.159, -5.003, 23.812], [24.413, -13.847, 23.6], [21.153, -13.329, 23.722], [32.509, -12.331, 23.795], [30.853, -13.051, 26.405], [27.74, -12.433, 26.405], [24.627, -11.815, 26.405], [21.513, -11.197, 26.405], [32.845, -10.579, 26.405], [29.732, -9.961, 26.405], [26.618, -9.343, 26.405], [23.505, -8.725, 26.405], [20.391, -8.107, 26.405], [31.723, -7.489, 26.405], [28.61, -6.872, 26.405], [25.496, -6.254, 26.405], [22.383, -5.636, 26.405], [19.269, -5.018, 26.405], [33.967, -13.668, 26.405], [31.006, -11.077, 29.104], [27.893, -10.459, 29.104], [24.779, -9.841, 29.104], [21.666, -9.223, 29.104], [18.553, -8.605, 29.104], [29.884, -7.987, 29.104], [26.771, -7.369, 29.104], [23.657, -6.751, 29.104], [20.544, -6.134, 29.104], [17.431, -5.516, 29.104], [28.762, -4.898, 29.104], [29.015, -13.548, 29.104], [25.901, -12.931, 29.104], [22.788, -12.313, 29.104], [19.675, -11.695, 29.104]]}, "structure_relaxed_by_DFT": {"cell_angstrom": [[3.366, -9.269, 0.0], [14.445, 0.0, 0.0], [0.0, 0.0, 34.604]], "elements": ["W", "W", "W", "W", "W", "W", "W", "W", "Si", "Si", "Si", "Si", "W", "W", "W", "W", "W", "W", "W", "W", "Si", "Si", "Si", "Si", "Si", "Si", "Si", "Si", "W", "W", "W", "W", "W", "W", "W", "W", "W", "W", "W", "W", "W", "W", "W", "W", "Si", "Si", "Si", "Si", "W", "W", "W", "W", "W", "W", "W", "W", "Si", "Si", "Si", "Si", "Si", "Si", "Si", "Si", "W", "W", "W", "W", "W", "W", "W", "W", "Si", "Si", "Si", "Si", "W", "W", "W", "W", "W", "W", "W", "W", "Si", "Si", "Si", "Si", "Si", "Si", "Si", "Si", "W", "W", "W", "W", "W", "W", "W", "W", "W", "W", "W", "W", "W", "W", "W", "W", "Si", "Si", "Si", "Si", "W", "W", "W", "W", "W", "W", "W", "W", "Si", "Si", "Si", "Si", "Si", "Si", "Si", "Si", "In", "In", "In", "In", "In", "In", "In", "In", "In", "In", "In", "In", "In", "In", "In", "In", "In", "In", "In", "In", "In", "In", "In", "In", "In", "In", "In", "In", "In", "In", "In", "In", "In", "In", "In", "In", "In", "In", "In", "In", "In", "In", "In", "In", "In", "In", "In", "In", "In", "In", "In", "In", "In", "In", "In", "In", "In", "In", "In", "In"], "positions_angstrom": [[10.836, -3.84, 17.927], [3.572, -3.948, 17.943], [12.588, -8.636, 17.927], [5.392, -8.536, 18.043], [13.248, -2.956, 17.928], [6.042, -3.046, 18.012], [15.004, -7.766, 17.925], [7.855, -7.638, 17.922], [11.238, -1.162, 17.949], [4.031, -1.165, 18.008], [12.924, -5.792, 17.987], [5.711, -5.789, 18.005], [13.47, -0.356, 16.962], [6.299, -0.381, 17.069], [15.182, -4.982, 17.1], [7.958, -4.936, 17.071], [9.012, -1.963, 16.966], [1.759, -1.935, 17.075], [10.673, -6.614, 17.099], [3.469, -6.649, 17.08], [9.95, -4.285, 15.66], [2.704, -4.266, 15.677], [11.612, -8.864, 15.661], [4.427, -8.882, 15.719], [14.254, -2.726, 15.672], [6.994, -2.704, 15.698], [15.918, -7.3, 15.669], [8.721, -7.324, 15.661], [11.663, -2.308, 15.596], [4.428, -2.317, 15.657], [13.35, -6.947, 15.644], [6.145, -6.94, 15.663], [10.834, -0.013, 15.594], [3.628, -0.002, 15.659], [12.514, -4.643, 15.641], [5.28, -4.648, 15.66], [8.993, -1.977, 14.304], [1.782, -1.967, 14.359], [10.69, -6.608, 14.346], [3.472, -6.614, 14.36], [13.511, -0.34, 14.308], [6.272, -0.353, 14.351], [15.183, -4.979, 14.349], [7.951, -4.975, 14.353], [11.254, -1.16, 13.354], [4.028, -1.159, 13.388], [12.937, -5.794, 13.382], [5.712, -5.796, 13.389], [13.385, -3.009, 13.281], [6.152, -3.011, 13.298], [15.065, -7.64, 13.281], [7.836, -7.644, 13.29], [10.806, -3.946, 13.276], [3.587, -3.944, 13.294], [12.487, -8.576, 13.275], [5.27, -8.577, 13.304], [1.265, -3.476, 12.291], [8.478, -3.481, 12.279], [2.95, -8.105, 12.281], [10.162, -8.11, 12.289], [0.428, -1.159, 12.28], [7.634, -1.158, 12.278], [2.105, -5.791, 12.29], [9.323, -5.795, 12.289], [9.972, -1.624, 11.274], [2.75, -1.624, 11.274], [11.655, -6.258, 11.274], [4.432, -6.258, 11.274], [12.537, -0.693, 11.274], [5.314, -0.693, 11.274], [14.22, -5.327, 11.274], [6.997, -5.327, 11.274], [12.096, -3.476, 11.167], [4.873, -3.476, 11.167], [13.779, -8.11, 11.167], [6.556, -8.11, 11.167], [14.344, -2.659, 10.247], [7.122, -2.659, 10.247], [16.027, -7.293, 10.247], [8.805, -7.293, 10.247], [9.847, -4.292, 10.247], [2.625, -4.292, 10.247], [11.53, -8.927, 10.247], [4.308, -8.927, 10.247], [9.106, -1.939, 8.897], [1.884, -1.939, 8.897], [10.789, -6.573, 8.897], [3.567, -6.573, 8.897], [13.403, -0.378, 8.897], [6.18, -0.378, 8.897], [15.086, -5.013, 8.897], [7.863, -5.013, 8.897], [14.196, -9.26, 8.89], [6.974, -9.26, 8.89], [12.514, -4.626, 8.89], [5.291, -4.626, 8.89], [11.678, -2.325, 8.89], [4.456, -2.325, 8.89], [13.361, -6.96, 8.89], [6.139, -6.96, 8.89], [9.888, -4.277, 7.539], [2.666, -4.277, 7.539], [11.571, -8.911, 7.539], [4.349, -8.911, 7.539], [14.304, -2.674, 7.539], [7.081, -2.674, 7.539], [15.986, -7.308, 7.539], [8.764, -7.308, 7.539], [12.096, -3.475, 6.473], [4.873, -3.475, 6.473], [13.779, -8.11, 6.473], [6.556, -8.11, 6.473], [12.535, -0.694, 6.581], [5.313, -0.694, 6.581], [14.218, -5.328, 6.581], [6.996, -5.328, 6.581], [9.974, -1.622, 6.581], [2.752, -1.622, 6.581], [11.657, -6.257, 6.581], [4.434, -6.257, 6.581], [14.866, -1.159, 5.501], [7.643, -1.159, 5.501], [16.548, -5.793, 5.501], [9.326, -5.793, 5.501], [1.263, -3.476, 5.5], [8.486, -3.476, 5.5], [2.946, -8.11, 5.5], [10.169, -8.11, 5.5], [29.814, -12.61, 20.559], [26.503, -11.452, 19.707], [23.516, -10.689, 20.549], [20.129, -10.214, 20.548], [17.154, -9.527, 19.707], [28.262, -8.221, 20.562], [24.842, -8.276, 19.647], [21.952, -7.777, 20.776], [18.978, -7.034, 20.532], [16.414, -6.075, 19.651], [28.792, -5.204, 21.769], [27.212, -14.8, 19.659], [24.59, -13.854, 20.531], [21.624, -13.097, 20.854], [18.805, -12.609, 19.625], [29.516, -11.914, 23.426], [26.442, -11.42, 22.676], [23.357, -10.832, 23.601], [20.197, -10.08, 23.589], [31.549, -9.497, 22.654], [28.437, -9.067, 23.407], [25.385, -8.464, 23.702], [22.261, -7.62, 23.647], [19.019, -7.055, 23.585], [30.351, -6.712, 23.747], [25.957, -6.312, 21.752], [24.207, -5.008, 23.77], [24.452, -13.82, 23.594], [21.13, -13.309, 23.697], [32.523, -12.326, 23.766], [30.88, -13.061, 26.341], [27.766, -12.443, 26.341], [24.653, -11.825, 26.341], [21.539, -11.207, 26.341], [32.871, -10.589, 26.341], [29.758, -9.971, 26.341], [26.644, -9.353, 26.341], [23.531, -8.735, 26.341], [20.418, -8.117, 26.341], [31.749, -7.5, 26.341], [28.636, -6.882, 26.341], [25.522, -6.264, 26.341], [22.409, -5.646, 26.341], [19.296, -5.028, 26.341], [33.993, -13.679, 26.341], [31.032, -11.087, 29.04], [27.919, -10.469, 29.04], [24.806, -9.851, 29.04], [21.692, -9.233, 29.04], [18.579, -8.615, 29.04], [29.91, -7.997, 29.04], [26.797, -7.38, 29.04], [23.684, -6.762, 29.04], [20.57, -6.144, 29.04], [17.457, -5.526, 29.04], [28.788, -4.908, 29.04], [29.041, -13.559, 29.04], [25.927, -12.941, 29.04], [22.814, -12.323, 29.04], [19.701, -11.705, 29.04]]}, "work_of_adhesion_is_capped": "The calculated work to part is larger than the metal's own work of cohesion, so the work of adhesion is the latter. The work to part is the interface's, and a margin of under about 0.1 J/m² doesn't settle which would break first.", "notes_on_the_results": {"warnings": ["The first layer has been pulled out of shape. For 2 of its 15 In, the nearest atom of the film's other layers is 4.18 to 4.21 Å away, against 3.19 Å as it was laid. Parting the film just behind that layer wasn't calculated.", "Relaxed from where they part, the two sides would give 2.48 J/m². The work to part is less, since a side lies lower when it's relaxed as it was first made.", "In every placing that PET-MAD tried, some atom left its layer, so this interface is not abrupt."]}, "run_times": ["search of a film's placings with PET-MAD (188 atoms): 291 s on 16 vCPUs (AMD EPYC).", "r²SCAN+rVV10 relaxation of a slab (188 atoms): 206 s on 60 vCPUs (AMD EPYC).", "r²SCAN+rVV10 relaxation of a slab, 4 runs (60 to 128 atoms): 87 to 606 s each on 16 vCPUs (AMD EPYC, Intel Xeon)."]}